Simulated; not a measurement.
{"formula": "NaSrLaF6", "space_group": "P3", "property": "effective masses", "method": {"name": "r²SCAN without spin–orbit coupling or phonons, as the bare bands' conductivity masses, averaged over each edge's carriers at 300 K", "program": "The DFT code and BoltzTraP2 26.3.1"}, "notes": ["A carrier's mass is the harmonic mean over directions.", "The distance to the next band is the least at one k-point, among the states within 0.1 eV of the edge.", "A density-of-states mass gives the effective density of states at 300 K, and can lie under the conductivity mass where a band isn't parabolic.", "Values are capped at 50 mₑ. A heavier mass is only rough, and the interpolation's noise can make it far too light.", "The remaining notes are on the crystal's structure and ground state.", "The gap of a halide in r²SCAN is typically 25 to 35% too narrow, by our tests."], "caution": "Some of these results are doubtful; see the notes after them.", "structure": {"cell": {"a": 6.182, "c": 3.841}, "sites": [["Na", "1a", 0, 0, 0], ["Sr", "1b", "1/3", "2/3", 0.2389], ["La", "1c", "2/3", "1/3", 0.7218], ["F", "3d", 0.0763, 0.6983, 0.737], ["F", "3d", 0.3909, 0.0945, 0.2232]], "relaxed_in": "r²SCAN", "starting_structure": "a calculated one, made by putting other elements into a structure from the Materials Project or the Crystallography Open Database and relaxing it with the learned potential PET-OMat"}, "values": {"electron_mass_mₑ": "over 50", "electron_masses_by_direction_mₑ": {"in the ab plane": "over 50", "along c": 19}, "electron_density_of_states_mass_mₑ": 32, "effective_density_of_conduction_states_at_300_K_per_cm3": 4.6e+21, "conduction_bottom_at": "A", "distance_to_the_next_conduction_band_eV": 0.09, "hole_mass_mₑ": 6.8, "hole_masses_by_direction_mₑ": {"in the ab plane": 8.3, "along c": 5.0}, "hole_density_of_states_mass_mₑ": 11, "effective_density_of_valence_states_at_300_K_per_cm3": 8.8e+20, "valence_top_at": "Γ", "distance_to_the_next_valence_band_eV": 0.0}, "ground_state": {"method": "r²SCAN", "program": "dft", "energy_above_hull_meV_per_atom": 0, "magnetic_order": "none"}, "notes_on_the_results": {"notes": ["Electrons, whose edge lies at A: 3200 mₑ in the ab plane and 19.1 along c, with a harmonic mean of 57. Their density-of-states mass, with all bands and valleys, is 32.5 mₑ. At the edge's own wavevector, the next band lies 0.14 eV higher. Among the states within 0.1 eV of the edge, that vertical distance falls to about 0.09 eV.", "HSE06 puts the conduction bottom at Γ, so the electrons' masses may differ from these."], "on_the_method": {"known_error": "We have no test on bands as narrow as its electrons' and holes', whose masses depend strongly on the functional, and whose real carriers often hop as small polarons."}}, "run_times": {"this_property": ["r²SCAN single point with band energies, 2 runs (9 atoms, 72 k-points): 7 s (bands at 19 k-points) and 12 s (bands at 94 k-points) on 4 vCPUs (AMD EPYC).", "r²SCAN single point with band energies, 3 runs (9 atoms, 72 k-points): from 10 s (bands at 307 k-points) to 14 s (bands at 320 k-points) on 16 vCPUs (AMD EPYC), summing to 35 s.", "BoltzTraP2, band interpolation and Boltzmann transport (9 atoms, 13 bands, 380 irreducible k-points): 14 s on 4 vCPUs (AMD EPYC).", "Together these used 12 vCPU-minutes."]}}